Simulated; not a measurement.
{"formula": "Tl2GeF7", "space_group": "P1", "property": "orbital make-up of the electronic states", "method": {"name": "r²SCAN, with Löwdin's projections of the states", "program": "our DFT code", "known_error": "In our tests on 61 crystals, our DFT code and VASP agreed within 0.05 eV on a centre and 1 point on a share nine times in ten, but another choice of orbitals often changes a share by 10 to 60% of itself, and typically moves a centre by 0.1 eV, or by 0.3 for an early metal's d and 0.7 for a metal's p."}, "notes": ["Our DFT code projects the states on free atoms' orbitals, made orthogonal by Löwdin's method, and our own script averages over energy, so counts and shares are approximate.", "A shell's centre is the mean energy of the middle 80% of its filled states, over all its element's atoms, and its marks are the means around their 10% and 90% points. Its count includes its share of the bonds, so a formally empty shell has one too.", "What a shell has below the lowest energy that is counted, as in the 2s bands of N, O and F, is left out, so its count can be short.", "Energies are from the valence-band top, and states are counted down to −12 eV, or −17 for Tl 6s and Ge 4s. A shell may have gaps between its marks, so its centre is a mean and needn't be a level. Weight in a distant band can pull a mark far out, and the centre too.", "The shares of the highest filled and the lowest empty state are means over any states that are degenerate with them. Those within 0.3 eV can differ, since a flatter band nearby can outweigh that state.", "The rest of the states lies in shells that aren't named, such as most elements' outer s, or in no orbital, as between the atoms.", "These states are calculated without spin–orbit coupling, which would split Tl 6p.", "The remaining notes are on the crystal's structure and ground state.", "The gap of a halide in r²SCAN is typically 25 to 35% too narrow, by our tests."], "caution": "The crystal's structure or ground state is in some doubt; see the notes after the results.", "values": {"filled_shells": {"Tl 6s": {"electrons_per_atom": 1.6, "centre_eV": -1.71, "lower_mark_eV": -5.1, "upper_mark_eV": -0.1}, "Tl 6p": {"electrons_per_atom": 0.4, "centre_eV": -2.99, "lower_mark_eV": -4.6, "upper_mark_eV": -0.9}, "Ge 4s": {"electrons_per_atom": 0.5, "centre_eV": -7.64, "lower_mark_eV": -7.9, "upper_mark_eV": -7.5}, "Ge 4p": {"electrons_per_atom": 0.7, "centre_eV": -4.89, "lower_mark_eV": -5.3, "upper_mark_eV": -3.9}, "F 2p": {"electrons_per_atom": 5.6, "centre_eV": -2.84, "lower_mark_eV": -5.3, "upper_mark_eV": -1.6}}, "shares_within_0.3_eV_of_the_valence_band_top_percent": {"Tl 6s": 61, "F 2p": 35, "Tl 6p": 2, "the rest": 1}, "shares_within_0.3_eV_of_the_conduction_band_bottom_percent": {"Tl 6s": 55, "F 2p": 32, "Tl 6p": 7, "Ge 4s": 1, "the rest": 5}, "shares_of_the_highest_filled_state_percent": {"Tl 6s": 64, "F 2p": 34, "Tl 6p": 1, "the rest": 1}, "shares_of_the_lowest_empty_state_percent": {"Tl 6s": 52, "F 2p": 31, "Tl 6p": 11, "Ge 4s": 1, "the rest": 6}}, "structure": {"cell": {"a": 6.703, "b": 7.84, "c": 7.769, "alpha": 63.21, "beta": 77.13, "gamma": 73.39}, "sites": [["Tl", "1a", 0, 0, 0], ["Tl", "1a", 0.1978, 0.518, 0.933], ["Tl", "1a", 0.6182, -0.0556, 0.6994], ["Tl", "1a", 0.6089, 0.5402, 0.3198], ["Ge", "1a", 0.4572, 0.1349, 0.2084], ["Ge", "1a", 1.0172, 0.5622, 0.5769], ["F", "1a", 0.2008, 0.1841, 0.1218], ["F", "1a", 0.2824, 0.4412, 0.6574], ["F", "1a", 0.3539, 0.7316, 0.8993], ["F", "1a", 0.3733, -0.0153, 0.4465], ["F", "1a", 0.3418, 0.3585, 0.2449], ["F", "1a", 0.5211, 0.3084, 0.9542], ["F", "1a", 0.5572, -0.0593, 0.1319], ["F", "1a", 0.7545, 0.6905, 0.5316], ["F", "1a", 0.7033, 0.1231, 0.2686], ["F", "1a", 0.9228, 0.6538, 1.0547], ["F", "1a", 0.935, 0.4404, 0.8404], ["F", "1a", 0.9881, 0.3644, 0.5431], ["F", "1a", 1.0453, 0.7517, 0.6457], ["F", "1a", 1.1274, 0.6889, 0.3379]], "relaxed_in": "r²SCAN", "starting_structure": "a calculated one from the Alexandria database"}, "ground_state": {"method": "r²SCAN", "program": "our DFT code", "energy_above_hull_meV_per_atom": 44, "magnetic_order": "none"}, "notes_on_the_results": {"notes": ["The remaining notes are on the crystal's structure and ground state.", "The crystal's relaxation moved far from the starting structure."]}, "run_times": {"this_property": ["Our DFT code, r²SCAN single point with density of states (20 atoms, 4×4×4 k-mesh, 576-point k-mesh for the density of states): 2.5 min on 16 vCPUs (Intel Xeon)."]}}